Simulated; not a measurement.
{"material": "amorphous Si₅₁N₃₆H₁₃ at 2.370 g/cm³", "family": "covalent amorphous films", "design": {"base": "Si", "second": "N", "second_percent": 36, "third": "H", "third_percent": 13, "fourth": null, "fourth_percent": 0, "packing": 89}, "nominal_atomic_percent": {"H": 13.0, "N": 36.0, "Si": 51.0}, "method": "One cell of this glass, which learned potentials quenched from the melt and DFT then relaxed. One cell's values scatter about the glass's. Springs hindered gas molecules from forming while it was hot, and where there is Si they also hinder any O from bonding to C or H. The density is an input. So fast a quench leaves far more dangling bonds than a real film has, and the composition may really crystallise or unmix. VASP then calculated the cells in r²SCAN+rVV10 at one k-point, without spin. A cell counts as relaxed if no force is over 0.15 eV/Å. A learned potential proposes how the ions follow a strain or a field, and directions in which it slides are pinned. That can leave one cell's modulus a fifth too high. The moduli are Voigt's averages, an upper bound. Neighbours are counted within 0.4 Å of the sum of their covalent radii but not across four-membered rings, and their means are over the atoms other than hydrogen. The mean bond length averages each kind of bond's median, and leaves out bonds to hydrogen. The formation energy is from the elements' crystals and molecules, whose runs had their own cutoff and k-meshes, with no correction. The electrons' responses are plain r²SCAN's. The spectrum is of independent electrons on a finer mesh, with the empty bands raised by HSE06's shift. The index is at 633 nm, from ε∞ in a finite field, with that spectrum's dispersion. A defect's absorption can pull a cell's index below √ε∞.", "check_against_measurements": {"summary": "Against measurements on deposited films, at their measured densities, this method's mean error, and its root-mean-square error in a change, were: Young's modulus 15% high and 31% (9 cases, and 4 with no value); index 31% high and 76% (10 cases, and 7 with no value); dielectric constant κ 4% low and 23% (13 cases, and 1 with no value). Over amorphous materials of all sorts, they were 1% high and 2% for 50 bond lengths, and 1% high and 13% for 53 coordination numbers. The index did no better than predicting no change. No formation energy or thermal conductivity was compared.", "properties": {"Young's modulus": {"bar": "missed, with an error in a change of 31%, against a bar of 22% and 143% for predicting no change", "least_change_taken_as_resolved": "37%"}, "dielectric constant κ": {"bar": "missed, with an error in a change of 23%, against a bar of 15% and 40% for predicting no change", "least_change_taken_as_resolved": "27%"}, "mean bond length": {"bar": "missed, with an error in a change of 2.7% among films, against a bar of 2% and 22% for predicting no change", "least_change_taken_as_resolved": "4%"}, "mean coordination number": {"bar": "missed, with an error in a change of 13% (15% among films), against a bar of 10% and 69% for predicting no change", "least_change_taken_as_resolved": "17%"}}, "failed": {"refractive index": "an error in a change of 76%, against a bar of 3.5% and 18% for predicting no change"}}, "atoms_in_the_cell": {"H": 14, "N": 40, "Si": 56}, "density_g_per_cm3": 2.37, "youngs_modulus_gpa": 124.164, "mean_coordination": 3.562, "mean_bond_length_angstrom": 1.921, "formation_energy_ev_per_atom": -0.551, "pressure_gpa": 0.026, "bulk_modulus_gpa": 86.505, "shear_modulus_gpa": 49.241, "failures": [], "structure_from_the_learned_potential": {"cubic_cell_side_angstrom": 11.458, "positions_angstrom": {"H": [[1.467, 3.004, 3.741], [6.78, 3.571, 10.672], [0.653, 9.306, 1.198], [11.167, 10.292, 9.916], [7.818, 3.421, 5.116], [4.574, 3.383, 9.89], [10.777, 1.268, 9.772], [3.641, 3.579, 7.308], [10.576, 4.024, 6.066], [7.272, 5.501, 8.195], [1.191, 2.115, 1.93], [5.385, 11.328, 6.343], [8.812, 0.027, 7.425], [8.54, 6.909, 11.396]], "N": [[2.693, 2.02, 10.98], [0.271, 3.631, 11.407], [4.438, 10.082, 8.096], [6.979, 0.585, 4.569], [0.323, 1.201, 9.91], [1.875, 2.075, 6.068], [10.429, 7.531, 5.475], [10.954, 0.073, 1.734], [8.521, 9.717, 5.532], [9.62, 8.767, 1.326], [11.086, 9.551, 3.619], [7.889, 10.251, 2.753], [9.631, 5.306, 3.222], [1.505, 3.445, 8.735], [3.339, 1.286, 8.319], [1.625, 10.518, 8.234], [10.9, 6.332, 0.742], [8.152, 3.201, 4.181], [11.058, 10.554, 6.287], [8.289, 7.665, 3.582], [0.426, 5.94, 9.647], [0.868, 5.719, 6.944], [0.294, 8.2, 7.946], [8.179, 1.369, 2.112], [7.569, 7.14, 6.149], [10.864, 3.581, 5.199], [4.133, 1.194, 4.302], [10.53, 2.732, 2.613], [2.968, 5.818, 8.967], [2.033, 8.013, 10.429], [1.441, 8.73, 5.534], [7.825, 8.092, 8.944], [10.459, 8.229, 10.167], [9.632, 6.76, 7.897], [2.153, 5.567, 0.295], [2.121, 10.78, 10.94], [1.21, 0.378, 3.968], [2.924, 10.985, 6.011], [0.681, 6.947, 3.282], [9.747, 0.419, 4.174]], "Si": [[2.98, 6.506, 10.584], [1.171, 2.627, 10.283], [9.851, 7.549, 0.144], [4.366, 6.413, 8.141], [4.993, 0.218, 1.248], [2.15, 5.34, 5.714], [0.54, 7.698, 9.598], [11.18, 11.002, 4.599], [9.793, 3.678, 3.85], [4.584, 5.295, 6.033], [2.527, 4.711, 1.783], [1.441, 5.171, 8.499], [2.279, 6.221, 3.594], [1.106, 0.596, 2.231], [2.54, 0.857, 5.018], [4.656, 9.349, 3.802], [3.013, 9.312, 10.998], [7.012, 9.053, 10.128], [5.323, 6.498, 10.445], [7.498, 11.361, 1.446], [4.727, 3.997, 1.73], [5.478, 4.233, 10.986], [0.912, 11.068, 9.729], [4.449, 9.326, 1.477], [9.461, 10.226, 6.971], [4.915, 9.909, 9.753], [5.777, 0.483, 10.523], [8.071, 5.972, 3.359], [3.14, 11.14, 7.711], [3.049, 9.315, 5.426], [5.995, 5.885, 2.34], [8.126, 8.668, 2.196], [0.205, 8.163, 4.416], [10.912, 9.761, 1.914], [7.936, 6.75, 7.817], [11.111, 5.821, 2.387], [4.623, 6.952, 3.918], [0.492, 5.35, 11.245], [2.546, 2.617, 7.568], [8.752, 8.033, 5.199], [11.042, 6.896, 6.967], [8.091, 11.129, 10.643], [9.566, 8.393, 8.661], [0.372, 3.583, 1.753], [5.367, 0.009, 4.889], [4.017, 1.805, 9.837], [4.35, 8.565, 7.24], [0.812, 9.563, 7.023], [7.213, 1.927, 3.47], [5.886, 7.513, 5.86], [8.276, 10.931, 4.323], [1.136, 3.361, 5.137], [2.732, 0.558, 0.528], [9.851, 1.154, 2.578], [4.942, 1.973, 2.903], [6.274, 7.925, 0.777]]}}, "structure_relaxed_by_dft": {"cubic_cell_side_angstrom": 11.458, "positions_angstrom": {"H": [[1.564, 3.07, 3.755], [6.769, 3.627, 10.635], [0.655, 9.299, 1.158], [11.19, 10.236, 9.927], [7.901, 3.387, 5.196], [4.557, 3.419, 9.824], [10.734, 1.207, 9.914], [3.55, 3.597, 7.424], [10.66, 4.109, 6.067], [7.229, 5.497, 8.236], [1.235, 2.094, 1.923], [5.394, 11.243, 6.3], [8.78, 11.449, 7.415], [8.473, 6.94, 11.386]], "N": [[2.681, 2.027, 10.969], [0.25, 3.627, 11.448], [4.428, 10.045, 8.024], [6.985, 0.58, 4.572], [0.293, 1.177, 9.96], [1.879, 2.074, 6.06], [10.431, 7.514, 5.464], [10.953, 0.073, 1.741], [8.52, 9.672, 5.508], [9.6, 8.79, 1.324], [11.122, 9.529, 3.601], [7.852, 10.265, 2.749], [9.64, 5.3, 3.254], [1.415, 3.417, 8.758], [3.31, 1.274, 8.33], [1.616, 10.514, 8.211], [10.835, 6.335, 0.79], [8.23, 3.155, 4.26], [11.043, 10.531, 6.275], [8.266, 7.642, 3.554], [0.372, 5.934, 9.692], [0.935, 5.737, 6.977], [0.257, 8.197, 7.958], [8.188, 1.387, 2.129], [7.575, 7.024, 6.111], [10.948, 3.653, 5.203], [4.139, 1.202, 4.262], [10.565, 2.729, 2.65], [2.901, 5.786, 9.095], [1.993, 8.02, 10.461], [1.434, 8.723, 5.557], [7.844, 8.087, 8.89], [10.425, 8.215, 10.168], [9.64, 6.728, 7.878], [2.073, 5.605, 0.399], [2.168, 10.808, 10.872], [1.205, 0.378, 3.962], [2.926, 10.989, 5.984], [0.756, 6.903, 3.336], [9.747, 0.385, 4.165]], "Si": [[2.923, 6.506, 10.679], [1.126, 2.619, 10.31], [9.804, 7.556, 0.149], [4.282, 6.398, 8.253], [5.007, 0.298, 1.177], [2.306, 5.353, 5.8], [0.512, 7.69, 9.621], [11.185, 10.98, 4.591], [9.837, 3.687, 3.888], [4.687, 5.095, 6.392], [2.53, 4.697, 1.827], [1.401, 5.153, 8.558], [2.416, 6.235, 3.641], [1.104, 0.585, 2.231], [2.547, 0.863, 4.997], [4.508, 9.501, 3.63], [3.027, 9.32, 10.924], [7.039, 9.108, 10.033], [5.255, 6.571, 10.542], [7.495, 11.39, 1.441], [4.712, 3.977, 1.711], [5.462, 4.257, 10.982], [0.912, 11.059, 9.711], [4.463, 9.425, 1.335], [9.439, 10.204, 6.942], [4.925, 9.87, 9.665], [5.784, 0.485, 10.452], [8.056, 5.947, 3.301], [3.138, 11.122, 7.686], [3.042, 9.317, 5.39], [6.043, 5.866, 2.24], [8.092, 8.68, 2.189], [0.223, 8.142, 4.425], [10.917, 9.753, 1.897], [7.938, 6.71, 7.796], [11.124, 5.815, 2.428], [4.771, 7.207, 3.714], [0.426, 5.351, 11.293], [2.473, 2.6, 7.595], [8.726, 7.974, 5.187], [11.061, 6.872, 6.955], [8.091, 11.215, 10.589], [9.58, 8.363, 8.633], [0.411, 3.565, 1.794], [5.368, 11.451, 4.852], [4.008, 1.789, 9.838], [4.424, 8.498, 7.134], [0.793, 9.549, 7.023], [7.236, 1.944, 3.507], [5.815, 7.104, 5.812], [8.27, 10.908, 4.322], [1.215, 3.417, 5.156], [2.718, 0.555, 0.523], [9.857, 1.156, 2.592], [4.974, 1.977, 2.887], [6.352, 8.124, 0.641]]}}, "run_times": ["melt and quenches on learned NEPs in LAMMPS, and an anneal on PET-MAD-S 1.6, 6 runs (110 to 111 atoms): 6,051 to 6,250 s each on 4 vCPUs (AMD EPYC).", "r²SCAN+rVV10 relaxation in VASP, 6 runs (110 to 111 atoms): 471 to 884 s each on 16 vCPUs (AMD EPYC).", "r²SCAN response to a field in VASP, 4 runs (110 to 111 atoms): 1,207 to 2,341 s each on 16 vCPUs (AMD EPYC).", "r²SCAN response to a field in VASP (again, by damped steps, as the Born charges had missed their sum rule), 2 runs (110 to 111 atoms): 1,785 to 3,647 s each on 16 vCPUs (AMD EPYC, Intel Xeon).", "r²SCAN+rVV10 force constants in VASP, 4 runs (110 to 111 atoms): 450 to 1,320 s each on 16 vCPUs (AMD EPYC, Intel Xeon).", "r²SCAN+rVV10 elastic constants in VASP, 6 runs (110 to 111 atoms): 716 to 1,687 s each on 16 vCPUs (AMD EPYC, Intel Xeon).", "HSE06 levels in VASP, 4 runs (110 to 111 atoms): 104 to 165 s each on 16 vCPUs (AMD EPYC).", "r²SCAN optical spectrum in VASP, 4 runs (110 to 111 atoms): 524 to 802 s each on 16 vCPUs (AMD EPYC)."]}